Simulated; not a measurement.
{"material": "amorphous SiO₂/largely crystalline HfO₂ with an oxide layer of 75% Ca and 25% Mg", "family": "dipole layers between amorphous silica and largely crystalline hafnia", "design": {"dopant": "Ca", "codopant": "Mg", "share": 25}, "added_cations_1e14_per_cm2": {"Ca": 5.44, "Mg": 1.81}, "method": "Learned potentials made this structure. NEP89 quenched the two films, and PET-MAD relaxed them, and then, with every mass set to 25 u, melted the middle of the stack at 5000 K, held it at 3200 K for 4.5 ps, cooled it to 1400 K in 9 ps and then to 100 K, and relaxed it. r²SCAN at 500 eV (PAW, Γ point, dipole correction) then relaxed it for up to 12 steps, towards 0.12 eV/Å. Atoms tagged 0 stayed where the potentials put them, and those tagged 2 moved as one body. The undoped stacks' and crystalline oxides' values were calculated beforehand in the DFT code, with the same PAW files. A threshold shift is the vacuum step of a blank, which is the same stack with a layer of HfO₂, less this stack's.", "check_against_measurements": "This method missed its check: for six elements, differences between mean shifts were 0.32 V off, where 0.25 was allowed and predicting no change gives 0.44. That supports a large change's direction, and not its size. The other quantities are unchecked. No measured shift was compared for Ca.", "limits": "There is no silicon channel, gate metal or fixed charge, and the layer was put at the interface by hand. The potentials have no explicit long-range electrostatics. PET-MAD's energies favour large dipoles more than r²SCAN's do, so it probably exaggerates differences between layers. The slab's free faces can set its gap. The melt's height is fixed by an assumed volume for each oxide, which the added thickness mostly repeats.", "note": "This is one small glass. Its step scatters from glass to glass by 0.6 to 1.2 V, depending on the layer, so only the mean of many is a prediction. A state's shares are as the DFT code divides it among the atoms, and another division would give other shares.", "zero_of_the_shifts": "The blank only adds HfO₂ to HfO₂, which should shift nothing, yet its vacuum step lies 0.26 ± 0.05 V from that of the stack with no layer, for an unknown cause. So the zero of these shifts is unsure by about that much, and those from the blank were mostly more negative than the measured ones.", "threshold_shift_of_all_cells_V": {"mean": -0.756, "standard_error": 0.079, "cells": 127, "mean_from_the_stack_with_no_layer": -0.495}, "r2SCAN": {"vacuum_step_hafnia_less_silica_eV": -0.999, "slab_gap_eV": 3.846, "highest_filled_state_shares": {"O": 0.94, "Si": 0.02, "Hf": 0.01, "Ca": 0.03, "Mg": 0.0}, "lowest_empty_state_shares": {"O": 0.39, "Si": 0.0, "Hf": 0.6, "Ca": 0.0, "Mg": 0.0}, "threshold_shift_V": -0.823, "largest_force_left_eV_per_angstrom": 0.059, "dopants": {"Ca": {"effective_coordination_number": 4.36, "oxygen_bond_angstrom": 2.314, "share_of_its_oxygens_on_Si": 0.81, "share_of_its_oxygens_on_Hf": 0.38}, "Mg": {"effective_coordination_number": 4.44, "oxygen_bond_angstrom": 2.024, "share_of_its_oxygens_on_Si": 0.8, "share_of_its_oxygens_on_Hf": 0.3}}, "Si_O_Si_bridges": 37, "oxygens_on_one_Si": 22, "O_O_bonds": 0}, "structure_from_the_learned_potentials": {"cell_angstrom": [10.5, 10.5, 28.0], "elements": "O O Si O O O O O O Si Si Si Si O O Si O Si O O O Si Si O O Si O O Si O O O O Si O Si Si O O Si O O O O O O O O Si O O O Si O O O O Si Si Si Si O Si Si O O O O O Si O O Hf O O Hf O Hf Hf O O O Hf Hf O O Hf O Hf O Hf O O O Hf O Hf O O O O O Hf O O O O O O O O O O O O O O O O Hf O O Hf Hf O O O Hf O O Hf Hf O O O Hf O O Hf Hf O Hf Hf Hf O Ca Mg Ca O O O Ca Ca Ca Ca Mg O O O O", "tags": "1100100101001000111011101110101010011110011010010110010101100001001110102121212121212111222222121111122122221112111121111112112222112222122121221111111111111111", "positions_angstrom": [[4.342, 3.102, 10.407], [4.225, 8.38, 9.664], [0.344, 5.976, 5.967], [9.718, 9.804, 5.156], [7.612, 4.281, 13.538], [4.152, 6.838, 7.654], [7.251, 0.693, 5.04], [6.16, 6.643, 13.114], [0.529, 8.757, 7.275], [8.176, 9.511, 10.41], [0.458, 9.596, 8.647], [3.5, 6.407, 6.227], [8.403, 6.461, 10.157], [6.832, 5.11, 6.517], [0.654, 3.058, 7.699], [5.507, 4.121, 6.386], [7.086, 10.343, 9.498], [3.232, 9.591, 10.259], [7.7, 5.765, 8.811], [6.113, 8.684, 7.66], [2.952, 1.698, 7.566], [7.544, 5.789, 12.87], [9.884, 7.413, 14.389], [4.323, 5.068, 5.77], [0.101, 2.98, 13.197], [7.432, 0.092, 13.424], [5.027, 3.557, 13.26], [5.189, 3.599, 7.894], [1.604, 1.933, 8.326], [5.562, 2.706, 5.514], [7.734, 7.953, 10.399], [8.28, 10.356, 7.244], [2.907, 5.123, 9.729], [6.818, 10.139, 7.927], [4.544, 0.043, 5.124], [2.811, 3.685, 10.435], [6.348, 3.276, 14.097], [6.507, 9.284, 14.042], [9.652, 9.52, 9.685], [5.759, 1.071, 5.677], [3.595, 9.379, 7.274], [4.219, 7.847, 14.278], [9.957, 6.436, 10.154], [9.48, 6.137, 6.897], [2.368, 3.969, 11.989], [8.721, 3.647, 7.248], [3.735, 7.748, 5.265], [1.749, 9.131, 9.593], [0.486, 8.895, 5.64], [1.82, 2.532, 9.851], [7.592, 5.549, 11.268], [1.92, 6.02, 6.445], [4.563, 8.34, 8.078], [2.256, 3.868, 14.548], [1.916, 9.595, 5.196], [8.779, 6.708, 13.376], [0.292, 7.362, 5.071], [5.824, 7.766, 14.312], [2.925, 0.114, 16.269], [8.717, 0.44, 5.772], [3.476, 9.358, 5.646], [0.119, 4.393, 5.489], [10.071, 3.192, 6.483], [1.692, 3.055, 13.202], [9.642, 1.796, 5.77], [0.574, 0.648, 8.271], [3.034, 9.43, 11.855], [3.975, 0.46, 9.999], [8.889, 0.365, 17.223], [8.234, 5.179, 7.384], [7.911, 10.206, 11.883], [5.866, 0.78, 7.273], [6.684, 5.785, 21.433], [8.587, 5.217, 17.004], [4.935, 6.899, 21.142], [8.292, 4.303, 18.818], [6.682, 4.412, 22.905], [5.182, 2.229, 19.047], [1.436, 3.122, 22.533], [9.748, 8.297, 18.518], [3.186, 4.413, 22.904], [6.921, 9.008, 17.685], [8.435, 8.372, 22.529], [1.172, 9.155, 18.795], [1.437, 9.627, 20.946], [3.36, 1.635, 15.978], [5.937, 5.602, 16.995], [1.437, 5.18, 17.162], [3.183, 5.785, 21.43], [3.184, 9.662, 22.905], [10.185, 0.539, 21.429], [10.184, 4.415, 22.906], [3.185, 1.972, 22.96], [6.685, 7.222, 22.958], [10.097, 6.675, 17.146], [1.436, 4.376, 20.949], [2.964, 3.517, 16.444], [0.06, 2.188, 15.821], [4.513, 3.576, 17.829], [0.123, 6.175, 15.139], [3.06, 8.437, 19.024], [8.433, 4.377, 20.95], [8.435, 3.121, 22.533], [10.303, 0.232, 19.358], [10.185, 1.974, 22.957], [3.184, 7.221, 22.956], [4.935, 1.65, 21.142], [10.185, 7.224, 22.957], [10.13, 5.646, 19.218], [2.297, 6.756, 12.634], [0.336, 8.49, 13.647], [8.433, 9.626, 20.945], [2.274, 9.924, 14.967], [9.977, 3.06, 18.762], [6.49, 0.345, 19.35], [3.843, 0.656, 19.188], [8.434, 6.901, 21.141], [2.868, 5.555, 19.32], [7.033, 2.809, 18.766], [8.331, 9.819, 18.793], [1.37, 7.761, 17.271], [6.283, 3.758, 15.634], [0.072, 1.524, 17.599], [6.684, 0.536, 21.432], [4.969, 7.201, 17.903], [1.886, 2.694, 17.977], [10.184, 9.665, 22.899], [1.436, 8.372, 22.529], [4.934, 9.623, 20.948], [1.436, 1.653, 21.142], [2.437, 8.485, 13.473], [1.181, 4.28, 18.928], [4.936, 4.374, 20.947], [6.685, 1.972, 22.959], [6.685, 9.663, 22.904], [4.935, 8.369, 22.531], [6.418, 7.005, 15.61], [8.434, 1.652, 21.141], [3.184, 0.536, 21.433], [3.039, 6.693, 17.725], [1.434, 6.902, 21.14], [4.955, 9.313, 18.593], [10.184, 5.787, 21.433], [4.936, 3.121, 22.531], [8.656, 0.096, 14.418], [5.202, 5.09, 9.498], [4.462, 1.915, 8.699], [1.553, 6.676, 10.554], [6.741, 5.571, 19.004], [3.967, 5.467, 16.237], [6.623, 1.566, 13.555], [3.726, 5.399, 13.655], [9.724, 4.05, 14.905], [4.308, 1.596, 12.183], [0.33, 0.7, 14.109], [7.975, 9.537, 15.972], [2.29, 1.571, 13.084], [1.621, 0.051, 17.38], [9.189, 8.024, 15.758], [4.203, 9.804, 16.838]]}, "structure_after_r2SCAN": {"cell_angstrom": [10.5, 10.5, 28.0], "elements": "O O Si O O O O O O Si Si Si Si O O Si O Si O O O Si Si O O Si O O Si O O O O Si O Si Si O O Si O O O O O O O O Si O O O Si O O O O Si Si Si Si O Si Si O O O O O Si O O Hf O O Hf O Hf Hf O O O Hf Hf O O Hf O Hf O Hf O O O Hf O Hf O O O O O Hf O O O O O O O O O O O O O O O O Hf O O Hf Hf O O O Hf O O Hf Hf O O O Hf O O Hf Hf O Hf Hf Hf O Ca Mg Ca O O O Ca Ca Ca Ca Mg O O O O", "tags": "1100100101001000111011101110101010011110011010010110010101100001001110102121212121212111222222121111122122221112111121111112112222112222122121221111111111111111", "positions_angstrom": [[4.452, 2.998, 10.391], [4.236, 8.331, 9.655], [0.344, 5.976, 5.967], [9.718, 9.804, 5.156], [7.869, 3.9, 13.437], [4.152, 6.838, 7.654], [7.251, 0.693, 5.04], [6.436, 6.28, 13.11], [0.529, 8.757, 7.275], [8.198, 9.367, 10.378], [0.458, 9.596, 8.647], [3.5, 6.407, 6.227], [8.509, 6.342, 10.137], [6.832, 5.11, 6.517], [0.654, 3.058, 7.699], [5.507, 4.121, 6.386], [7.102, 10.246, 9.51], [3.242, 9.528, 10.258], [7.711, 5.715, 8.816], [6.113, 8.684, 7.66], [2.952, 1.671, 7.517], [7.817, 5.431, 12.841], [10.224, 6.914, 14.371], [4.323, 5.068, 5.77], [0.338, 2.614, 13.224], [7.664, -0.268, 13.466], [5.296, 3.208, 13.294], [5.189, 3.599, 7.894], [1.615, 1.921, 8.296], [5.562, 2.706, 5.514], [7.784, 7.802, 10.386], [8.28, 10.356, 7.244], [2.988, 5.011, 9.784], [6.818, 10.139, 7.927], [4.544, 0.043, 5.124], [2.915, 3.56, 10.466], [6.644, 2.893, 14.077], [6.801, 8.884, 14.104], [9.658, 9.447, 9.652], [5.759, 1.071, 5.677], [3.595, 9.379, 7.274], [4.506, 7.461, 14.298], [10.062, 6.376, 10.047], [9.48, 6.137, 6.897], [2.537, 3.722, 12.043], [8.721, 3.647, 7.248], [3.735, 7.748, 5.265], [1.753, 9.131, 9.597], [0.486, 8.895, 5.64], [1.892, 2.47, 9.824], [7.841, 5.314, 11.229], [1.92, 6.02, 6.445], [4.563, 8.34, 8.078], [2.569, 3.44, 14.566], [1.916, 9.595, 5.196], [9.071, 6.319, 13.351], [0.292, 7.362, 5.071], [6.112, 7.355, 14.347], [3.31, -0.37, 16.226], [8.717, 0.44, 5.772], [3.476, 9.358, 5.646], [0.119, 4.393, 5.489], [10.071, 3.192, 6.483], [1.927, 2.725, 13.216], [9.642, 1.796, 5.77], [0.574, 0.648, 8.271], [3.122, 9.237, 11.84], [3.991, 0.391, 9.978], [9.308, -0.208, 17.165], [8.234, 5.179, 7.384], [8.0, 9.974, 11.878], [5.866, 0.78, 7.273], [7.075, 5.163, 21.376], [8.936, 4.703, 16.978], [5.326, 6.277, 21.085], [8.689, 3.726, 18.769], [7.074, 3.79, 22.848], [5.593, 1.735, 19.02], [1.828, 2.5, 22.476], [10.138, 7.725, 18.487], [3.577, 3.791, 22.847], [7.3, 8.483, 17.606], [8.827, 7.75, 22.472], [1.558, 8.612, 18.732], [1.829, 9.005, 20.889], [3.788, 1.142, 15.94], [6.332, 5.088, 16.983], [1.821, 4.667, 17.123], [3.575, 5.163, 21.374], [3.576, 9.04, 22.848], [10.576, -0.083, 21.372], [10.576, 3.793, 22.849], [3.577, 1.35, 22.903], [7.077, 6.6, 22.901], [10.487, 6.141, 17.12], [1.828, 3.754, 20.892], [3.365, 3.021, 16.406], [0.389, 1.688, 15.794], [4.938, 3.082, 17.78], [0.423, 5.631, 15.081], [3.445, 7.912, 18.967], [8.825, 3.755, 20.893], [8.827, 2.499, 22.476], [10.694, -0.335, 19.302], [10.576, 1.352, 22.9], [3.576, 6.599, 22.898], [5.326, 1.028, 21.086], [10.576, 6.602, 22.9], [10.512, 5.074, 19.168], [2.702, 6.446, 12.496], [0.686, 7.983, 13.627], [8.825, 9.004, 20.888], [2.581, 9.541, 14.914], [10.376, 2.499, 18.715], [6.894, -0.223, 19.309], [4.283, 0.128, 19.078], [8.826, 6.279, 21.084], [3.263, 4.985, 19.265], [7.448, 2.221, 18.627], [8.718, 9.251, 18.728], [1.757, 7.233, 17.211], [6.696, 3.353, 15.617], [0.465, 0.978, 17.549], [7.076, -0.086, 21.375], [5.367, 6.665, 17.913], [2.29, 2.166, 17.911], [10.576, 9.043, 22.842], [1.828, 7.75, 22.472], [5.326, 9.001, 20.891], [1.828, 1.031, 21.085], [2.764, 8.122, 13.426], [1.569, 3.735, 18.869], [5.327, 3.752, 20.89], [7.077, 1.35, 22.902], [7.077, 9.041, 22.847], [5.327, 7.747, 22.474], [6.735, 6.546, 15.596], [8.826, 1.03, 21.084], [3.576, -0.086, 21.376], [3.433, 6.171, 17.702], [1.826, 6.28, 21.083], [5.341, 8.795, 18.52], [10.575, 5.165, 21.376], [5.327, 2.499, 22.474], [8.962, -0.326, 14.358], [5.262, 5.026, 9.528], [4.462, 1.879, 8.656], [1.657, 6.589, 10.535], [7.133, 4.979, 19.01], [4.35, 4.98, 16.195], [6.899, 1.215, 13.634], [3.973, 5.035, 13.675], [9.88, 3.538, 14.96], [4.535, 1.388, 12.099], [0.639, 0.3, 14.023], [8.34, 9.041, 15.9], [2.546, 1.26, 13.006], [2.034, -0.462, 17.353], [9.572, 7.531, 15.747], [4.565, 9.251, 16.747]]}, "run_times": ["melt and quench of 2 cells with the learned potential PET-MAD, 64 runs (160 atoms): 1,933 to 5,438 s each on 4 vCPUs (AMD EPYC, Intel Xeon).", "r²SCAN relaxation, 127 runs (160 atoms): 93 to 488 s each on 16 vCPUs (AMD EPYC, Intel Xeon).", "HSE06 single point, 4 runs (160 atoms): 426 to 916 s each on 16 vCPUs (AMD EPYC, Intel Xeon)."]}